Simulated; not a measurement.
{"formula": "Sr2PrCu2GaO7", "space_group": "Ima2", "property": "Bader charges", "method": {"name": "r²SCAN+U (U = 3 eV on Cu), with Bader's analysis of the density", "program": "our DFT code", "known_error": "In our tests on ten compounds of lanthanides with 4f in the core, our DFT code's charge on the lanthanide was 0.03 to 0.08 e higher than VASP's, and no other element's differed by more."}, "notes": ["Sites are numbered by element in the order of the structure's list, and are given only where an element's atoms differ by 0.05 e or more.", "A Bader charge is not an oxidation state: in a salt it's usually smaller, and in an alloy it also counts how the atoms share the space.", "Our own script averages the atoms' charges, and gives any maximum of the density on a bond between two like atoms of a non-metal or metalloid to those atoms.", "The remaining notes are on the crystal's structure and ground state.", "Pr is calculated as trivalent, with its 4f electrons held in the core, so their moment and levels are left out. Its PAW file is pslibrary's, regenerated with an added f projector that was set by agreement with VASP.", "Pr's filled 4f level can really lie above the anions' bands, and narrow the gap greatly.", "In our tests on ten oxides and oxychlorides of divalent Cu, the gap in r²SCAN with a U missed measured ones by 0.4 eV on average, and was from 1.0 too narrow to 0.4 too wide.", "r²SCAN+U can choose the wrong magnetic order, or give one to a crystal that really has none."], "values": {"mean_charges_e": {"Sr": 1.61, "Pr": 2.2, "Cu": 1.1, "Ga": 1.85, "O": -1.35}, "charges_of_unlike_sites_e": {"O1": -1.41, "O2": -1.31, "O3": -1.31, "O4": -1.4}, "mean_basin_volumes_Å3": {"Sr": 16.5, "Pr": 16.0, "Cu": 10.0, "Ga": 9.6, "O": 13.7}}, "structure": {"cell": {"a": 22.993, "b": 5.569, "c": 5.456}, "sites": [["Sr", "8c", 0.1527, 0.0183, 0], ["Pr", "4a", 0, 0, 0.0039], ["Cu", "8c", 0.078, 0.5011, 0.0042], ["Ga", "4b", 0.25, 0.5711, 0.9659], ["O", "4b", 0.25, 0.6263, 0.6226], ["O", "8c", 0.0669, 0.248, 0.2528], ["O", "8c", 0.0696, 0.7505, 0.755], ["O", "8c", 0.1776, 0.0485, 0.5302]], "relaxed_in": "r²SCAN+U (U = 3 eV on Cu)", "starting_structure": "a calculated one from the Materials Project"}, "ground_state": {"method": "r²SCAN+U", "program": "our DFT code", "energy_above_hull_meV_per_atom": 0, "magnetic_order_without_4f_moments": "antiferromagnetic"}, "run_times": {"this_property": ["Our DFT code, r²SCAN+U single point with Bader charges (26 atoms, 147 k-points, spin-polarised): 2.0 min on 16 vCPUs (AMD EPYC)."]}}